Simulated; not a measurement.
{"formula": "Hf5Ir6Zn", "space_group": "Immm", "property": "orbital make-up of the electronic states", "method": {"name": "r²SCAN, with Löwdin's projections of the states", "program": "our DFT code", "known_error": "In our tests on 61 crystals, our DFT code and VASP agreed within 0.05 eV on a centre and 1 point on a share nine times in ten, but another choice of orbitals often changes a share by 10 to 60% of itself, and typically moves a centre by 0.1 eV, or by 0.3 for an early metal's d and 0.7 for a metal's p."}, "notes": ["Our DFT code projects the states on free atoms' orbitals, made orthogonal by Löwdin's method, and our own script averages over energy, so counts and shares are approximate.", "A shell's centre is the mean energy of the middle 80% of its filled states, over all its element's atoms, and its marks are the means around their 10% and 90% points. Its count includes its share of the bonds, so a formally empty shell has one too.", "In our tests against measurement (in arXiv:1505.05245 and arXiv:2007.11150), r²SCAN put the d states of Zn and Cd 1.6 to 3.2 eV too high.", "Energies are from the Fermi level, and states are counted down to −12 eV, or −17 for Hf 5d and Zn 3d. A shell may have gaps between its marks, so its centre is a mean and needn't be a level. Weight in a distant band can pull a mark far out, and the centre too.", "Densities of states are of both spins, and are converged to about 5%, except beside narrow peaks and in dips. Those at the Fermi level are averaged over about 0.1 eV, so beside a steep edge they take in its tail.", "The rest of the states lies in shells that aren't named, such as most elements' outer s, or in no orbital, as between the atoms. Most metals' empty p shells aren't projected on, so their neighbours' counts and shares take in part of that weight.", "These states are calculated without spin–orbit coupling, which would split Hf 5d and Ir 5d."], "structure": {"cell": {"a": 4.312, "b": 7.192, "c": 12.977}, "sites": [["Hf", "2a", 0, 0, 0], ["Hf", "4i", 0, 0, 0.3465], ["Hf", "4j", 0.5, 0, 0.1712], ["Ir", "4h", 0, 0.2595, 0.5], ["Ir", "8l", 0, 0.2479, 0.1675], ["Zn", "2d", 0.5, 0, 0.5]], "relaxed_in": "r²SCAN", "starting_structure": "a calculated one from the Alexandria database"}, "values": {"filled_shells": {"Hf 5d": {"electrons_per_atom": 3.0, "centre_eV": -3.76, "lower_mark_eV": -6.0, "upper_mark_eV": -1.1}, "Ir 5d": {"electrons_per_atom": 8.0, "centre_eV": -3.57, "lower_mark_eV": -5.4, "upper_mark_eV": -1.8}, "Zn 3d": {"electrons_per_atom": 9.9, "centre_eV": -7.63, "lower_mark_eV": -7.7, "upper_mark_eV": -7.0}}, "states_at_the_fermi_level_per_eV_per_atom": 0.42, "mean_states_per_eV_per_atom_in_ranges_from_the_fermi_level": {"−1.5 to 0 eV": 0.36, "−0.3 to 0 eV": 0.33, "0 to 0.3 eV": 0.55, "0 to 1.5 eV": 0.81}, "shares_at_the_fermi_level_percent": {"Hf 5d": 48, "Ir 5d": 31, "the rest": 20}, "states_at_the_fermi_level_per_eV_per_atom_of_its_element": {"Hf 5d": 0.49, "Ir 5d": 0.26, "Zn 3d": 0.008}}, "ground_state": {"method": "r²SCAN", "program": "our DFT code", "energy_above_hull_meV_per_atom": 50, "magnetic_order": "none"}, "notes_on_the_results": {"notes": ["Within 1.5 eV of the Fermi level the density of states, per eV and atom and averaged over about 0.1 eV, is highest (1.07) at +0.85 eV. Within 1.5 eV of the Fermi level it is lowest (0.29) at −0.70 eV."]}, "run_times": {"this_property": ["Our DFT code, r²SCAN single point with density of states (12 atoms, 9×9×9 k-mesh, 16×16×16 k-mesh for the density of states): 80 s on 16 vCPUs (AMD EPYC)."]}}